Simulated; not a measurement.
{"formula": "PbBiO2At", "space_group": "I4mm", "property": "refractive index and optical absorption", "method": {"name": "r²SCAN with spin–orbit coupling, by independent particles, with the shift that would give HSE06's gap without the coupling, and without excitons, local fields or phonons", "program": "dft", "known_error": "In our tests it missed 15 measured gaps of compounds of Tl, Pb or Bi by 0.4 eV on average, mostly too low, and eight refractive indices were 4% too high."}, "notes": ["Each transition is smeared by 0.1 eV, which limits how well an onset is placed.", "In our tests on five halides of Tl or Pb, HSE06's gap with the coupling was 0.4 to 1.0 eV narrower than the measured one.", "The remaining notes are on the crystal's structure and ground state.", "Nearly all the compounds of At from which the hull is built are copies of like elements' compounds, so a missing competing phase is likelier than usual.", "Spin–orbit coupling, left out unless a result names it, is strong in At. In our r²SCAN tests it raised four astatides' formation energies by 0.2 eV per At atom, lowered KAtF₄'s by as much, and narrowed the astatides' gaps by up to 0.9 eV.", "The ground state's two gaps alone don't show whether spin–orbit coupling has inverted the bands.", "The gap in r²SCAN is typically 20 to 30% too narrow, by our tests.", "With spin–orbit coupling a gap in r²SCAN is usually too narrow, unless the bands are inverted, so it needn't be nearer the real one than the gap without."], "caution": "Some of these results are doubtful; see the notes after them.", "structure": {"cell": {"a": 4.056, "c": 14.26}, "sites": [["Pb", "2a", 0, 0, 0], ["Bi", "2a", 0, 0, 0.3339], ["O", "4b", 0, 0.5, 0.4083], ["At", "2a", 0, 0, 0.6745]], "relaxed_in": "r²SCAN", "starting_structure": "a guess, made by putting other elements into another crystal's structure, with its cell estimated from like compounds, by learned potentials and a fit to DFT's volumes"}, "values": {"refractive_index_at_long_wavelengths": 2.93, "electronic_permittivity": 8.61, "refractive_index_at_589_nm": 3.1, "refractive_index_at_589_nm_by_polarisation": {"across c": 3.1, "along c": 3.11}, "birefringence_at_long_wavelengths": 0.315, "birefringence_at_589_nm": 0.007, "abbe_number": null, "onset_of_direct_absorption_at_1_per_μm_eV": 1.14, "onset_above_band_gap_eV": 0.1, "onset_of_direct_absorption_at_10_per_μm_eV": 2.08, "direct_absorption_at_589_nm_per_μm": 11, "efficiency_of_an_ideal_solar_cell_0.5_μm_thick_by_direct_absorption_percent": 29.3}, "ground_state": {"method": "r²SCAN", "program": "dft", "energy_above_hull_meV_per_atom": 0, "magnetic_order": "none"}, "notes_on_the_results": {"notes": ["Every transition is moved up by 0.39 eV, which without the coupling would make the least direct gap 2.39 eV, as in HSE06. The coupling narrows r²SCAN's least direct gap by 1.25 eV, to 0.76 eV, which the shift makes 1.14 eV. It narrows r²SCAN's band gap by 0.81 eV, and the same change turns the 1.85 eV in HSE06 into 1.04 eV.", "Some polarisation reaches 1 per μm at 1.14 eV, and at 1.55 eV all of them do, a spread of 0.41 eV. By axis, it is first reached at 1.14 eV across c and 1.55 eV along c.", "Up to 8 eV, the mean ε₂, smoothed by 0.1 eV, has peaks of 9.5 at 3.9 eV and 8.6 at 5.6 eV.", "Light of 589 nm lies above the direct gap, so the index there is the real part of a complex one, which we haven't tested and which can change fast with the wavelength. The mean index rises by 0.0400 from 656 to 486 nm, for an Abbe number of 52.5, which doesn't count, since the crystal absorbs at or near those wavelengths.", "Sunlight (AM1.5G) offers 46.0 mA/cm² above the band gap of 1.04 eV, of which a film 500 nm thick on a mirror, with no reflection at its front, absorbs 42.5 by direct transitions. With only the radiative loss of a perfect absorber with that gap, a film's efficiency would be 29.3%.", "Without the coupling, by the same functional and shift, absorption would reach 1 per μm at 2.39 eV, which is 0.54 eV above its band gap of 1.85 eV; the spread between polarisations would be 0.45 eV; the index at 589 nm would be 2.94; a film's efficiency would be 10.7%."]}, "run_times": {"this_property": ["r²SCAN single point, 2 runs (5 atoms): 4 s (72 k-points) and 10 s (400 k-points) on 4 vCPUs (Intel Xeon).", "HSE06 single point with band energies (5 atoms, 72 k-points, bands at 1 k-point): 16 s on 16 vCPUs (Intel Xeon).", "r²SCAN+SOC single point with band energies (5 atoms, 72 k-points, with a search for the band edges over many further k-points): 47 s on 16 vCPUs (Intel Xeon).", "r²SCAN+SOC single point with independent-particle optics (5 atoms, 512 k-points, 32,768-point k-mesh for the optics, 46 empty bands): 21 min on 32 vCPUs (Intel Xeon).", "r²SCAN single point with independent-particle optics (5 atoms, 512 k-points, 32,768-point k-mesh for the optics, 23 empty bands): 7.7 min on 16 vCPUs (Intel Xeon).", "r²SCAN single point with independent-particle optics (5 atoms, 147 k-points, 23 empty bands, k·p interpolation between the k-points): 59 s on 4 vCPUs (Intel Xeon).", "Together these used 14 vCPU-hours."]}}